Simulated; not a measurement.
{"formula": "Ag3PdF7", "space_group": "Cm", "property": "lattice thermal conductivity", "of": {"temperature_K": 300}, "method": {"name": "the phonons' Boltzmann equation with three-phonon, four-phonon and isotope scattering, and wave-like tunnelling between branches, on forces from r²SCAN", "program": "The DFT code, phono3py 4.13 and FourPhonon 1.3, with our own scripts for the force constants", "known_error": "In our tests near 300 K, some in PBEsol, crystals that were too anharmonic for this method or had imaginary modes came out at 0.3 to 4 times the measured value."}, "notes": ["The crystal is taken as perfectly ordered, and any mixing of its elements on one kind of site, as in a solid solution, would usually lower the conductivity, and greatly if their masses differ widely.", "An element's sites are numbered in the order in which the structure lists them.", "Wavevectors q are in the reciprocal axes of the conventional cell.", "The remaining notes are on the crystal's structure and ground state.", "r²SCAN puts Cu's and Ag's filled d levels too high, so such a compound's gap is typically 1 to 2 eV too narrow, and can close."], "caution": "Some of these results are doubtful; see the notes after them.", "values": {"conductivity_W_per_m_K": null}, "structure": {"cell": {"a": 7.78, "b": 7.771, "c": 5.798, "beta": 118.3}, "sites": [["Ag", "2a", 0, 0, 0], ["Ag", "4b", 0.0012, 0.2366, 0.406], ["Pd", "2a", 0.4944, 0, -0.0852], ["F", "2a", 0.3564, 0, 0.1218], ["F", "2a", 0.6437, 0, 0.7268], ["F", "2a", 0.98, 0, 0.602], ["F", "4b", 0.1586, 0.3161, 0.1444], ["F", "4b", 0.3318, 0.1788, 0.6825]], "relaxed_in": "r²SCAN", "starting_structure": "a calculated one from the Alexandria database"}, "ground_state": {"method": "r²SCAN", "program": "dft", "energy_above_hull_meV_per_atom": 29, "magnetic_order": "none"}, "notes_on_the_results": {"notes": ["The conductivity isn't settled, since at 300 K the calculated widths of its phonons are on average 16.2% of their frequencies, counting none as over 100%, and we trust this perturbation theory only up to 8%. Without four-phonon scattering, whose calculated rates are unsure once they are so high, the mean width would be 9.7%. The fitted force constants give no imaginary phonon.", "The solution itself came to 0.55 W/(m K), as a mean over directions. That and the figures below may be far off, and count as no values. In our tests, crystals that were too anharmonic mostly came out at 0.4 to 0.9 times their measured conductivities, but CuI at 4 times. The force constants were fitted to the forces in 142 randomly displaced supercells, with Born charges found by perturbation theory with r²SCAN.", "By direction, the solution came to 0.58 W/(m K) along a, 0.52 along b and 0.50 along c, and its principal values are 0.49, 0.52 and 0.64. The lowest lies 13° from c.", "The heat capacity is 2.61 MJ/(m³ K). In displacements as large as classical thermal motion's, the cubic forces are 22% of the harmonic ones. The strongest bonds set that figure, which says little of a loosely held atom. Over all the modes, most of which carry little heat, the phonons' widths are on average 16.2% of their frequencies, and would be 9.7% without four-phonon scattering. Four-phonon collisions make 34% of the scattering of those that carry the heat.", "Half of the heat is carried by phonons below 31 cm⁻¹, and nine tenths below 216, in a spectrum that reaches 573 and whose widest gap runs from 340 to 443. Half is carried by free paths of over 1.9 nm, in modes that hold 0.90% of the heat capacity. Half is carried by phonons that are faster than 1.4 km/s, and half by those that live longer than 1.1 ps. These medians follow whichever modes still carry the heat, so more scattering can raise them.", "By frequency, in steps of 50 cm⁻¹ from zero, the shares of the heat are 65, 17, 7, 0, 3, 1, 0, 0, 0 and 3%, with 4% above 500. By branch, counted from the lowest at each wavevector, the first 6 carry 21, 26, 15, 8, 3 and 2%, and the other 27 together 25%.", "These are the 8 modes with the largest shares of the heat on this mesh of 882 wavevectors, each with its number of equivalent wavevectors, its frequency, speed and lifetime, and their joint share: branch 3 at q = (1/7, 1/7, 0), ×4, 32 cm⁻¹, 3.4 km/s, 2.7 ps, 2.9%; branch 2 at q = (0, 1/7, 1/9), ×4, 17 cm⁻¹, 2.4 km/s, 5.1 ps, 2.7%; branch 1 at q = (1/7, 1/7, 0), ×4, 13 cm⁻¹, 2.0 km/s, 6.1 ps, 2.4%; branch 3 at q = (1/7, 0, 0), ×2, 28 cm⁻¹, 3.9 km/s, 2.5 ps, 2.2%; branch 2 at q = (0, 1/7, 0), ×2, 12 cm⁻¹, 1.9 km/s, 11 ps, 2.1%; branch 2 at q = (1/7, 1/7, −1/9), ×4, 14 cm⁻¹, 2.1 km/s, 4.5 ps, 1.9%; branch 3 at q = (0, 0, 1/9), ×2, 23 cm⁻¹, 3.1 km/s, 3.0 ps, 1.7%; branch 1 at q = (1/7, 0, 0), ×2, 8 cm⁻¹, 1.2 km/s, 21 ps, 1.6%. The modes nearest Γ also stand for the longer waves that the mesh misses, so their shares, and those of the lowest frequencies, depend on the mesh. The four-phonon rates are sampled at random, so the lifetime and share of a mode that is scattered mostly that way can be far off.", "It would be 25% higher without four-phonon scattering, the same with one isotope of each element, and the same by relaxation times, which treat every collision as resisting the flow. Tunnelling between modes gives 64% of it, or 0.35 W/(m K), which is left out of the shares of the heat above. Our own correction for the longest sound waves, which phono3py's mesh samples poorly, gives 5% of the conductivity. In grains of 100 nm, whose walls scatter every phonon, it is 0.54 W/(m K), or 98% as much. That includes 0.35 W/(m K) of tunnelling, which was calculated again with the walls' scattering added to the modes' widths. Of the heat in those grains, tunnelling aside, half is carried below 32 cm⁻¹ and nine tenths below 227, and the lowest three branches carry 60%. With tunnelling, the conductivity within such a grain is 0.56 W/(m K) along a, 0.51 along b and 0.49 along c. Tunnelling isn't calculated again for the mean values without four-phonon scattering and with one isotope of each element, but is held at 0.35 W/(m K).", "By the fitted force constants, the lowest optical mode at Γ is 39 cm⁻¹, moving the atoms mostly along b, with 68% of its kinetic energy on Ag (57% on Ag1 and 11% on Ag2) and 29% on F (19% on F5); and the lowest mode of the waves that double the cell, at q = (0, 0, 1/2), is 24 cm⁻¹, with 58% of its kinetic energy on Ag (39% on Ag1 and 19% on Ag2) and 41% on F (23% on F5). Under 40 cm⁻¹ the fit can be off by tens of cm⁻¹, and can hide a weak instability. A mode can be low because its atoms are heavy, so these shares needn't show which atom is held most loosely.", "At 300 K its phonons are strongly damped. Heat then also shifts their frequencies, which is left out, and can change the value by a third or more.", "A separate calculation of its harmonic spectrum, by frozen waves, found no imaginary mode at its own wavevectors.", "The remaining notes are on the crystal's structure and ground state.", "The crystal's relaxation moved far from the starting structure."]}, "run_times": {"this_property": ["Drawing of randomly displaced supercells: 2 s on 4 vCPUs (Intel Xeon).", "r²SCAN single point, 102 runs: from 8 s (44 atoms, 12 k-points) to 44 s (55 atoms, 9 k-points) on 16 vCPUs (Intel Xeon), summing to 25 min.", "r²SCAN single point, 44 runs: from 12 s (33 atoms, 9 k-points) to 61 s (44 atoms, 9 k-points) on 4 vCPUs, summing to 18 min.", "r²SCAN DFPT permittivity and Born charges with their ground state (11 atoms, 144 k-points, further k-points of its own for the field's response): 52 s on 16 vCPUs (Intel Xeon).", "phono3py and FourPhonon, phonon Boltzmann transport with three-phonon scattering and randomly sampled four-phonon processes, after a fit of force constants to given forces (11 atoms, 882 three-phonon q-points): 6.5 min on 16 vCPUs (Intel Xeon).", "Together these used 9.8 vCPU-hours."]}}